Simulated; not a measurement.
{"formula": "Sc4RuAl3", "space_group": "P4/mmm", "property": "Bader charges", "method": {"name": "r²SCAN, with Bader's analysis of the density", "program": "our DFT code", "known_error": "In our tests on over 100 crystals, our DFT code's and VASP's mean charges of an element differed by 0.01 e in the median, and by about 0.3 e at most, in perchlorates, where our DFT code's match a calculation with all the electrons."}, "notes": ["Sites are numbered by element in the order of the structure's list, and are given only where an element's atoms differ by 0.05 e or more.", "A Bader charge is not an oxidation state: in a salt it's usually smaller, and in an alloy it also counts how the atoms share the space.", "Our own script averages the atoms' charges, and gives any maximum of the density on a bond between two like atoms of a non-metal or metalloid to those atoms.", "Electrons between the atoms, as in an electride, count as an atom's unless the density has a maximum there."], "values": {"mean_charges_e": {"Sc": 1.37, "Ru": -1.88, "Al": -1.2}, "charges_of_unlike_sites_e": {"Sc1": 1.44, "Sc2": 1.3, "Al1": -1.31, "Al2": -1.15}, "mean_basin_volumes_Å3": {"Sc": 11.8, "Ru": 25.1, "Al": 25.3}}, "structure": {"cell": {"a": 3.308, "c": 13.53}, "sites": [["Sc", "2g", 0, 0, 0.1103], ["Sc", "2g", 0, 0, 0.3692], ["Ru", "1c", 0.5, 0.5, 0], ["Al", "1d", 0.5, 0.5, 0.5], ["Al", "2h", 0.5, 0.5, 0.2389]], "relaxed_in": "r²SCAN", "starting_structure": "a calculated one from the Alexandria database"}, "ground_state": {"method": "r²SCAN", "program": "our DFT code", "energy_above_hull_meV_per_atom": 2, "magnetic_order": "none"}, "run_times": {"this_property": ["Our DFT code, r²SCAN single point with Bader charges (8 atoms, 576 k-points): 18 s on 4 vCPUs (AMD EPYC)."]}}